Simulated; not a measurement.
{"formula": "Sc4C2As", "space_group": "Cmcm", "property": "surface energy and work function", "of": {"face": "(1 0 0)", "termination": "Sc4C2As, with Sc4C2As at 1.75 Å beneath it as cut"}, "method": {"name": "r²SCAN on a slab", "program": "dft", "known_error": "In our r²SCAN tests on four faces of Fe and Ni, work functions were 0.25 to 1.0 eV too low, and Fe's mean surface energy matched measurement; other magnets' are untested."}, "notes": ["The slab was started in the crystal's magnetic order, and no other was tried at the face.", "The surface stress is rough: in our test on one face of a metal, it went from 0.8 to 1.9 N/m with the mesh and the thickness.", "The slab is bare and stoichiometric. A learned potential (PET-OMat) chose its cut and starting positions, from which r²SCAN relaxed it. A reconstruction may have been missed, and no other thickness was tried.", "The remaining notes are on the crystal's structure and ground state.", "r²SCAN can give a metal moments that are too large, or that the real one lacks, and can choose the wrong order."], "caution": "The crystal's structure or ground state is in some doubt; see the notes after the results.", "structure": {"cell": {"a": 3.494, "b": 11.178, "c": 11.552}, "sites": [["Sc", "4a", 0, 0, 0], ["Sc", "4c", 0, 0.4307, 0.25], ["Sc", "8f", 0, 0.2626, 0.606], ["C", "8f", 0, 0.3656, 0.0599], ["As", "4c", 0, 0.1117, 0.25]], "relaxed_in": "r²SCAN", "starting_structure": "a calculated one from the Open Quantum Materials Database", "slab": {"atoms": 84, "thickness_A": 10.5, "surface_cell": {"a": 11.18, "b": 11.55, "gamma": 90.0}}}, "values": {"surface_energy_J_per_m2": 1.84, "work_function_eV": 2.83, "tensile_surface_stress_averaged_over_directions_N_per_m": 0.3, "outer_atoms_move_out_from_slab_middle_A": {"Sc": {"least": -0.33, "greatest": 0.15}, "C": -0.37, "As": 0.16}}, "ground_state": {"method": "r²SCAN", "program": "dft", "energy_above_hull_meV_per_atom": 0, "magnetic_order": "antiferromagnetic", "kind_of_order_is_decided_in_this_method": false}, "notes_on_the_results": {"notes": ["The cut breaks 34.1 Sc–Sc (3.02 to 3.49 Å), 12.4 Sc–C (2.32 to 2.41 Å) and 9.3 Sc–As (2.67 to 2.79 Å) bonds per nm², for the two new faces together.", "The remaining notes are on the crystal's structure and ground state.", "The magnetic order is undecided, since the lowest states are too close to rank with confidence."]}, "run_times": {"this_property": ["The learned potential PET-OMat, first guess at the structure, which DFT may not use (14 atoms): 11 s on 4 vCPUs (AMD EPYC).", "The learned potential PET-OMat, screening and relaxations of candidate slabs, 3 runs (at most 96 atoms): from 36 s (1 face) to 3.8 min (13 faces) on 16 vCPUs, summing to 5.1 min.", "r²SCAN relaxation in a fixed cell (56 atoms, 20 k-points, spin-polarised, cell with vacuum, 5 steps): 10 s on one H100 GPU.", "r²SCAN relaxation in a fixed cell, 3 runs (spin-polarised, cell with vacuum): from 2.4 min (28 atoms, 44 k-points, 6 steps) to 16 min (84 atoms, 16 k-points, 7 steps) on 16 vCPUs, summing to 21 min.", "r²SCAN single point, 2 runs (spin-polarised): 6 s (14 atoms, 1,536 k-points) and 9 s (56 atoms, 40 k-points, cell with vacuum) on one H100 GPU.", "r²SCAN single point, 6 runs (spin-polarised): from 61 s (14 atoms, 1,040 k-points) to 4.4 min (84 atoms, 25 k-points, cell with vacuum) on 16 vCPUs, summing to 14 min.", "Together these used 11 vCPU-hours and 25 s of an H100.", "These runs were for 4 cuts of its faces together."]}}